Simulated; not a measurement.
{"material": "amorphous Hf₇₄Ti₁₈Si₈ oxide", "family": "amorphous high-κ oxides", "design": {"base": "Hf", "second": "Ti", "second_percent": 18, "third": "Si", "third_percent": 8, "fourth": null, "fourth_percent": 0, "nitrogen": 0}, "nominal_atomic_percent": {"Hf": 24.67, "O": 66.67, "Si": 2.67, "Ti": 6.0}, "method": "One cell of this glass, which learned potentials quenched from the melt and DFT then relaxed. One cell's values scatter about the glass's. Springs kept the hot anions from pairing. So fast a quench leaves more disorder than a real glass has, and the composition may really crystallise or unmix. VASP then calculated the cells in r²SCAN+rVV10 at one k-point, without spin. A cell counts as relaxed if no force is over 0.15 eV/Å. A learned potential proposes how the ions follow a strain or a field, and directions in which it slides are pinned. That can leave one cell's modulus a fifth too high. The moduli are Voigt's averages, an upper bound. Neighbours are counted within 1.32 times the cation's usual distance to its three nearest anions, and their means are over the cations. The mean bond length averages each kind of bond's median. The formation energy is from the elements' crystals and molecules, whose runs had their own cutoff and k-meshes, with no correction. The electrons' responses are plain r²SCAN's. The spectrum is of independent electrons on a finer mesh, with the empty bands raised by HSE06's shift. Tauc's line is fitted where α is 30,000 to 200,000 per cm, and no gap is given where it ends well below the cells' lowest transitions. The index is at 633 nm, from ε∞ in a finite field, with that spectrum's dispersion.", "check_against_measurements": {"summary": "Against measurements on dense films and bulk glasses of oxides and oxynitrides, this method's mean error, and its root-mean-square error in a change, were: density 1% low and 5% (45 cases); Young's modulus 18% low and 21% (29 cases); index 1% high and 3% (34 cases); dielectric constant κ 3% low and 37% (76 cases); Tauc gap 13% low and 23% (31 cases, and 1 with no value). Over amorphous materials of all sorts, they were 1% high and 2% for 50 bond lengths, and 1% high and 13% for 53 coordination numbers. No formation energy or thermal conductivity was compared.", "properties": {"density": {"bar": "met", "least_change_taken_as_resolved": "12%"}, "Young's modulus": {"bar": "missed, with an error in a change of 21% (23% among films), against a bar of 11% and 64% for predicting no change", "least_change_taken_as_resolved": "26%"}, "refractive index": {"bar": "missed, with an error in a change of 4.1% among films, against a bar of 3.5% and 19% for predicting no change", "least_change_taken_as_resolved": "7%"}, "dielectric constant κ": {"bar": "missed, with an error in a change of 37% (45% among films), against a bar of 15% and 90% for predicting no change", "least_change_taken_as_resolved": "57%"}, "Tauc gap": {"bar": "missed, with an error in a change of 23%, against a bar of 9% and 39% for predicting no change", "least_change_taken_as_resolved": "26%"}, "mean bond length": {"bar": "missed, with an error in a change of 2.7% among films, against a bar of 2% and 22% for predicting no change", "least_change_taken_as_resolved": "4%"}, "mean coordination number": {"bar": "missed, with an error in a change of 13% (15% among films), against a bar of 10% and 69% for predicting no change", "least_change_taken_as_resolved": "17%"}}}, "atoms_in_the_cell": {"Hf": 25, "O": 68, "Si": 3, "Ti": 6}, "density_g_per_cm3": 7.889, "youngs_modulus_gpa": 141.302, "mean_coordination": 6.118, "mean_bond_length_angstrom": 2.062, "formation_energy_ev_per_atom": -3.581, "static_dielectric_constant": 16.047, "refractive_index": 2.084, "tauc_gap_ev": 4.181, "bulk_modulus_gpa": 113.936, "shear_modulus_gpa": 54.629, "electronic_dielectric_constant": 4.201, "hse06_gap_between_levels_at_gamma_ev": 4.137, "failures": [], "structure_from_the_learned_potential": {"cubic_cell_side_angstrom": 10.804, "positions_angstrom": {"Hf": [[10.581, 10.0, 2.199], [5.075, 8.941, 8.438], [0.358, 4.546, 4.496], [1.76, 1.744, 5.343], [0.017, 7.13, 6.893], [2.643, 3.962, 7.705], [5.074, 5.734, 6.69], [1.744, 7.749, 4.061], [5.751, 7.119, 0.424], [8.143, 8.315, 7.861], [4.747, 1.442, 7.922], [2.58, 6.931, 9.362], [10.159, 2.895, 7.552], [4.648, 5.47, 3.101], [9.196, 2.125, 4.291], [10.707, 9.979, 9.642], [1.681, 2.197, 10.454], [5.903, 2.281, 4.149], [6.573, 10.473, 5.931], [10.349, 10.238, 5.997], [4.729, 3.807, 10.292], [8.727, 5.571, 10.082], [7.939, 5.457, 4.986], [7.966, 1.037, 9.176], [9.326, 6.901, 2.236]], "O": [[8.455, 9.24, 2.255], [3.65, 10.584, 1.344], [0.267, 8.541, 5.38], [4.908, 5.301, 0.96], [10.011, 5.526, 0.813], [6.017, 9.38, 4.354], [9.076, 4.37, 8.527], [5.672, 7.136, 2.431], [1.23, 5.082, 2.772], [3.389, 5.064, 9.326], [7.436, 3.553, 4.158], [1.708, 0.292, 9.748], [1.691, 10.671, 6.303], [7.83, 6.994, 0.705], [7.889, 7.171, 3.704], [5.052, 2.219, 0.711], [6.179, 9.093, 1.202], [9.462, 3.884, 5.628], [6.364, 8.384, 6.921], [1.832, 9.579, 2.996], [5.092, 3.932, 7.78], [0.961, 6.248, 5.321], [10.481, 1.471, 6.024], [3.444, 2.463, 9.243], [6.168, 2.343, 9.177], [2.807, 8.907, 8.131], [5.578, 1.554, 5.994], [0.961, 3.195, 8.838], [0.07, 7.974, 2.742], [3.166, 6.619, 3.382], [1.319, 0.734, 1.62], [8.913, 6.892, 6.357], [0.531, 2.619, 3.934], [0.093, 3.046, 0.622], [6.718, 8.237, 9.567], [4.392, 10.675, 9.505], [9.894, 8.879, 0.404], [1.527, 8.718, 10.296], [4.354, 10.292, 6.812], [9.933, 0.526, 0.509], [7.159, 0.221, 0.132], [7.695, 0.945, 4.79], [1.089, 3.588, 6.309], [5.839, 5.818, 4.77], [4.121, 8.166, 10.373], [10.592, 9.011, 7.811], [3.346, 5.086, 6.204], [8.461, 9.827, 6.467], [6.456, 0.018, 8.027], [5.915, 0.846, 2.757], [10.157, 0.006, 3.976], [9.281, 7.03, 8.938], [4.489, 7.013, 8.114], [2.971, 8.462, 5.491], [3.143, 2.172, 6.744], [9.52, 5.375, 3.583], [8.611, 9.814, 9.3], [8.083, 2.344, 7.535], [10.022, 1.018, 8.619], [2.956, 1.03, 3.833], [2.633, 3.618, 0.64], [4.535, 3.563, 3.618], [1.809, 6.23, 0.263], [8.495, 2.575, 10.496], [7.084, 5.077, 6.854], [9.031, 2.172, 2.33], [1.296, 6.131, 8.066], [6.723, 4.967, 9.799]], "Si": [[2.535, 0.175, 2.539], [9.546, 2.12, 0.822], [2.88, 9.57, 6.623]], "Ti": [[7.93, 9.267, 0.292], [2.968, 9.856, 10.42], [1.127, 4.815, 1.05], [6.78, 8.548, 3.027], [5.516, 0.569, 1.076], [7.106, 3.819, 8.197]]}}, "structure_relaxed_by_dft": {"cubic_cell_side_angstrom": 10.762, "positions_angstrom": {"Hf": [[10.538, 9.971, 2.203], [5.055, 8.911, 8.421], [0.353, 4.539, 4.478], [1.746, 1.746, 5.325], [0.014, 7.099, 6.872], [2.624, 3.961, 7.688], [5.054, 5.743, 6.649], [1.725, 7.72, 4.044], [5.731, 7.073, 0.406], [8.1, 8.257, 7.832], [4.711, 1.433, 7.891], [2.572, 6.903, 9.329], [10.127, 2.889, 7.511], [4.626, 5.452, 3.073], [9.149, 2.116, 4.267], [10.672, 9.923, 9.61], [1.691, 2.178, 10.435], [5.871, 2.262, 4.128], [6.538, 10.423, 5.908], [10.296, 10.211, 6.008], [4.735, 3.794, 10.246], [8.699, 5.511, 10.046], [7.905, 5.446, 4.95], [7.934, 1.022, 9.116], [9.291, 6.883, 2.205]], "O": [[8.409, 9.234, 2.237], [3.651, 10.533, 1.353], [0.26, 8.52, 5.373], [4.91, 5.26, 0.961], [9.984, 5.499, 0.813], [5.949, 9.327, 4.35], [9.048, 4.355, 8.467], [5.668, 7.099, 2.403], [1.256, 5.104, 2.779], [3.375, 5.043, 9.312], [7.403, 3.532, 4.132], [1.71, 0.28, 9.694], [1.672, 10.64, 6.293], [7.806, 6.965, 0.686], [7.865, 7.164, 3.678], [5.038, 2.206, 0.702], [6.146, 9.061, 1.178], [9.422, 3.885, 5.601], [6.317, 8.322, 6.891], [1.812, 9.56, 2.989], [5.062, 3.932, 7.763], [0.965, 6.23, 5.308], [10.435, 1.481, 5.979], [3.431, 2.454, 9.22], [6.152, 2.331, 9.126], [2.776, 8.874, 8.12], [5.55, 1.55, 5.976], [0.952, 3.166, 8.812], [0.05, 7.964, 2.758], [3.178, 6.642, 3.35], [1.339, 0.759, 1.598], [8.873, 6.853, 6.324], [0.532, 2.616, 3.902], [0.098, 3.035, 0.627], [6.694, 8.196, 9.525], [4.386, 10.641, 9.497], [9.855, 8.819, 0.416], [1.513, 8.673, 10.28], [4.327, 10.258, 6.802], [9.913, 0.521, 0.481], [7.155, 0.232, 0.132], [7.651, 0.926, 4.765], [1.078, 3.586, 6.285], [5.822, 5.809, 4.731], [4.105, 8.134, 10.34], [10.544, 8.96, 7.79], [3.336, 5.067, 6.167], [8.411, 9.776, 6.458], [6.427, 10.76, 8.002], [5.901, 0.814, 2.738], [10.111, 0.011, 3.973], [9.251, 6.979, 8.904], [4.449, 6.986, 8.097], [2.95, 8.429, 5.477], [3.122, 2.168, 6.73], [9.478, 5.347, 3.544], [8.581, 9.76, 9.264], [8.049, 2.334, 7.479], [9.981, 0.975, 8.532], [2.966, 1.025, 3.836], [2.631, 3.607, 0.658], [4.505, 3.543, 3.609], [1.82, 6.215, 0.288], [8.475, 2.583, 10.422], [7.041, 5.062, 6.812], [8.971, 2.152, 2.304], [1.298, 6.084, 8.036], [6.696, 4.956, 9.76]], "Si": [[2.54, 0.183, 2.535], [9.51, 2.113, 0.805], [2.854, 9.535, 6.609]], "Ti": [[7.9, 9.231, 0.288], [2.949, 9.81, 10.396], [1.14, 4.798, 1.061], [6.74, 8.53, 3.013], [5.504, 0.552, 1.06], [7.065, 3.798, 8.14]]}}, "run_times": ["melt and quench on the learned potential PET-MAD-S 1.6 (with VASP's single points, to correct its pressure), 6 runs (99 to 102 atoms): 3,633 to 9,585 s each on 4 vCPUs (AMD EPYC, Intel Xeon).", "r²SCAN+rVV10 relaxation in VASP, 6 runs (99 to 102 atoms): 624 to 1,698 s each on 16 vCPUs (AMD EPYC).", "r²SCAN response to a field in VASP, 4 runs (99 to 102 atoms): 1,945 to 2,743 s each on 16 vCPUs (AMD EPYC).", "r²SCAN+rVV10 force constants in VASP, 4 runs (99 to 102 atoms): 998 to 2,380 s each on 16 vCPUs (AMD EPYC).", "r²SCAN+rVV10 elastic constants in VASP, 6 runs (99 to 102 atoms): 1,364 to 2,840 s each on 16 vCPUs (AMD EPYC, Intel Xeon).", "HSE06 levels in VASP, 4 runs (99 to 102 atoms): 285 to 321 s each on 16 vCPUs (AMD EPYC).", "r²SCAN optical spectrum in VASP, 4 runs (99 to 102 atoms): 704 to 958 s each on 16 vCPUs (AMD EPYC, Intel Xeon)."]}